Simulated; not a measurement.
{"formula": "Ni12GaSi3", "space_group": "P4/mmm", "property": "plasma frequency and Fermi velocity", "method": {"name": "r²SCAN", "program": "The DFT code and BoltzTraP2 26.3.1", "known_error": "In our tests on 28 metals, its plasma frequencies missed the measured ones by 13% in the median and were mostly too high, most of all in the magnets Fe and FeSn, at 1.7 and 2.6 times the measured."}, "notes": ["BoltzTraP2 interpolated the bands from 128 irreducible k-points. The sums over the Fermi surface are at 300 K, without spin–orbit coupling. The plasma frequency is Drude's, unscreened. All electrons are taken to have one mean free path λ, which isn't calculated. Correlations that make electrons heavier are left out.", "These are the figures of the magnetic order that is given, and can change much with that order."], "caution": "The crystal's structure or ground state is in some doubt; see the notes after the results.", "values": {"plasma_frequency_eV": 2.03, "rms_fermi_velocity_1e5_m_per_s": 1.71, "resistivity_times_mean_free_path_1e-16_ohm_m2": 24.9, "lowest_plasma_frequency_eV": 1.94, "highest_plasma_frequency_eV": 2.07, "resistivity_times_mean_free_path_along_best_axis_1e-16_ohm_m2": 23.0, "resistivity_times_mean_free_path_along_worst_axis_1e-16_ohm_m2": 30.0, "spin_polarisation_of_current_percent": 14}, "structure": {"cell": {"a": 3.483, "c": 13.933}, "sites": [["Ni", "1a", 0, 0, 0], ["Ni", "1b", 0, 0, 0.5], ["Ni", "2g", 0, 0, 0.2535], ["Ni", "4i", 0, 0.5, 0.1302], ["Ni", "4i", 0, 0.5, 0.3763], ["Ga", "1c", 0.5, 0.5, 0], ["Si", "1d", 0.5, 0.5, 0.5], ["Si", "2h", 0.5, 0.5, 0.2508]], "relaxed_in": "r²SCAN", "starting_structure": "a calculated one from the Alexandria database"}, "ground_state": {"method": "r²SCAN", "program": "dft", "energy_above_hull_meV_per_atom": 0, "magnetic_order": "ferromagnetic", "kind_of_order_is_decided_in_this_method": false}, "notes_on_the_results": {"notes": ["The plasma frequency is 2.07 eV in the ab plane and 1.94 along c, with a root mean square of 2.03.", "The resistivity times λ is 23.0 × 10⁻¹⁶ Ω m² in the ab plane and 30.0 along c, with a harmonic mean of 24.9.", "The mean plasma frequency is 1.53 eV for the majority spin and 1.33 eV for the minority spin, which add in squares. In these sums the two spins have 0.07 and 0.50 states per eV and atom, with root-mean-square velocities of 3.76 and 1.19 × 10⁵ m/s. With one relaxation time, the current's spin polarisation is 14%, in favour of the majority spin.", "The remaining notes are on the crystal's structure and ground state.", "The magnetic order is undecided, since the lowest states are too close to rank with confidence. DFT often gives a metal weak moments that the real one lacks, so this one's may not be real."]}, "run_times": {"this_property": ["r²SCAN single point with band energies, 3 runs (16 atoms, 1,568 k-points, spin-polarised): from 39 s (bands at 128 k-points) to 76 s (bands at 320 k-points) on 16 vCPUs, summing to 3.1 min.", "BoltzTraP2, band interpolation and Boltzmann transport, 2 runs (16 atoms): 4 s (25 bands, 63 irreducible k-points) and 4 s (26 bands, 128 irreducible k-points) on 4 vCPUs (AMD EPYC).", "Together these used 51 vCPU-minutes."]}}